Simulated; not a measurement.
{"formula": "LaRh2B", "space_group": "P6_222", "property": "Bader charges", "method": {"name": "r²SCAN, with Bader's analysis of the density", "program": "our DFT code", "known_error": "In our tests on over 100 crystals, our DFT code's and VASP's mean charges of an element differed by 0.01 e in the median, and by about 0.3 e at most, in perchlorates, where our DFT code's match a calculation with all the electrons."}, "notes": ["A Bader charge is not an oxidation state: in a salt it's usually smaller, and in an alloy it also counts how the atoms share the space.", "Our own script averages the atoms' charges, and gives any maximum of the density on a bond between two like atoms of a non-metal or metalloid to those atoms.", "Electrons between the atoms, as in an electride, count as an atom's unless the density has a maximum there."], "values": {"mean_charges_e": {"La": 1.52, "Rh": -0.68, "B": -0.16}, "mean_basin_volumes_Å3": {"La": 19.6, "Rh": 18.8, "B": 9.2}}, "structure": {"cell": {"a": 5.635, "c": 7.245}, "sites": [["La", "3c", 0.5, 0, 0], ["Rh", "6i", 0.1435, 0.287, 0], ["B", "3d", 0.5, 0, 0.5]], "relaxed_in": "r²SCAN", "starting_structure": "a calculated one from the Alexandria database"}, "ground_state": {"method": "r²SCAN", "program": "our DFT code", "energy_above_hull_meV_per_atom": 81, "magnetic_order": "none"}, "run_times": {"this_property": ["Our DFT code, r²SCAN single point with Bader charges (12 atoms, 567 k-points): 50 s on 4 vCPUs (Intel Xeon)."]}}